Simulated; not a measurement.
{"formula": "Y2RuCu", "space_group": "Fm-3m", "property": "plasma frequency and Fermi velocity", "method": {"name": "r²SCAN", "program": "The DFT code and BoltzTraP2 26.3.1", "known_error": "In our tests on 28 metals, its plasma frequencies missed the measured ones by 13% in the median and were mostly too high, most of all in the magnets Fe and FeSn, at 1.7 and 2.6 times the measured."}, "notes": ["BoltzTraP2 interpolated the bands from 220 irreducible k-points. The sums over the Fermi surface are at 300 K, without spin–orbit coupling. The plasma frequency is Drude's, unscreened. All electrons are taken to have one mean free path λ, which isn't calculated. Correlations that make electrons heavier are left out."], "structure": {"cell": {"a": 6.846}, "sites": [["Y", "8c", 0.25, 0.25, 0.25], ["Ru", "4a", 0, 0, 0], ["Cu", "4b", 0.5, 0.5, 0.5]], "relaxed_in": "r²SCAN", "starting_structure": "a calculated one from the Open Quantum Materials Database"}, "values": {"plasma_frequency_eV": 5.15, "rms_fermi_velocity_1e5_m_per_s": 6.18, "resistivity_times_mean_free_path_1e-16_ohm_m2": 11.6}, "ground_state": {"method": "r²SCAN", "program": "dft", "energy_above_hull_meV_per_atom": 10, "magnetic_order": "none"}, "notes_on_the_results": {"notes": ["On their own k-mesh, these sums have 0.53 states per eV and atom at the Fermi level.", "The remaining notes are on the crystal's structure and ground state.", "The crystal lies 10 meV per atom above another structure of this formula, one from OQMD in space group P4/mmm."]}, "run_times": {"this_property": ["r²SCAN single point with band energies, 5 runs (4 atoms, 8×8×8 k-mesh): from 6 s (bands at 45 k-points) to 11 s (bands at 320 k-points) on 4 vCPUs (AMD EPYC), summing to 43 s.", "BoltzTraP2, band interpolation and Boltzmann transport, 3 runs (4 atoms): from 7 s (2 bands, 104 irreducible k-points) to 8 s (3 bands, 45 irreducible k-points) on 4 vCPUs (AMD EPYC), summing to 22 s.", "Together these used 4.3 vCPU-minutes."]}}